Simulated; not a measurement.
{"formula": "Cs4La3USe8", "space_group": "R-3m", "property": "band gap", "method": {"name": "HSE06, without phonons or spin–orbit coupling", "program": "dft", "known_error": "We have no test on such magnets, and in our tests on four magnetic dioxides of actinides HSE06 missed the measured gap by 0.3 eV on average."}, "notes": ["HSE06 with spin–orbit coupling isn't set up here for magnets.", "Spin–orbit coupling, which is left out, splits a partly filled f shell, and may change this gap markedly.", "The remaining notes are on the crystal's structure and ground state.", "A partly filled 5f shell has several states in r²SCAN, and a calculation can end in one that is up to 0.1 eV per atom above the lowest, with another gap and another ranking of the magnetic orders.", "The ground state's moments on uranium are the spins alone, without the orbital moments that spin–orbit coupling brings. The real moments on uranium, and their order, may be quite different, or they may vanish.", "r²SCAN puts the filled 5f levels of uranium too high and the empty ones too low, so the real gap may be much wider than r²SCAN's.", "The ground state's band edges weren't searched for again with spin–orbit coupling, so its gap with that may be too wide. The ground state's two gaps alone don't show whether spin–orbit coupling has inverted the bands.", "r²SCAN+rVV10 can choose the wrong magnetic order, or give one to a crystal that really has none."], "caution": "The crystal's structure or ground state is in some doubt; see the notes after the results.", "values": {"band_gap_eV": 1.25, "gap_type": null, "least_direct_gap_eV": null, "band_gap_with_spin_orbit_eV": null}, "structure": {"cell": {"a": 8.864, "c": 24.965}, "sites": [["Cs", "3a", 0, 0, 0], ["Cs", "9e", 0.5, 0, 0], ["La", "9d", 0.5, 0, 0.5], ["U", "3b", 0, 0, 0.5], ["Se", "6c", 0, 0, 0.2313], ["Se", "18h", 0.1645, 0.8355, 0.5641]], "relaxed_in": "r²SCAN+rVV10", "starting_structure": "a calculated one from the Alexandria database"}, "ground_state": {"method": "r²SCAN+rVV10", "program": "dft", "energy_above_hull_meV_per_atom": 1, "band_gap_eV": 0.37, "band_gap_with_spin_orbit_eV": 0.17, "magnetic_order": "antiferromagnetic", "kind_of_order_is_decided_in_this_method": false}, "notes_on_the_results": {"notes": ["Whether the gap is direct is left open, since the calculated cell, of 32 atoms, is nearly 8 copies of a smaller one, whose bands it folds together.", "The remaining notes are on the crystal's structure and ground state.", "The magnetic order is undecided, since the orders that were compared may have ended in different structures or states."]}, "run_times": {"this_property": ["HSE06 single point with band energies, 2 runs (32 atoms, 6 k-points, bands at 6 k-points, spin-polarised): 70 min each on 32 vCPUs (Intel Xeon).", "PBEsol+U single point, 2 runs (32 atoms, 4 k-points, spin-polarised): 2.4 to 7.7 min each on 4 vCPUs (Intel Xeon).", "PBEsol+U single point (32 atoms, 4 k-points, spin-polarised): 4.5 min on 16 vCPUs (Intel Xeon).", "PBEsol+U search for the lowest filling of the orbitals (32 atoms, 4 k-points, spin-polarised, light settings): 5.8 min on 16 vCPUs (Intel Xeon).", "Together these used 78 vCPU-hours."]}}